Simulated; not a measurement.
{"formula": "C12H10MgO5S", "space_group": "C2/c", "property": "point defect", "of": {"defect": "Mg vacancy"}, "method": {"name": "HSE06 supercell at one k-point, with the atoms held where r²SCAN+rVV10 left them after a search in PBEsol, and corrected for its size", "program": "VASP 6.6.1, with our DFT code for the band gap and the permittivities, and pydefect 0.10.1 for the correction"}, "notes": ["Charges from +2 to −2 were calculated, in a supercell of 116 atoms whose images lie 11.4 Å apart. There, at one mean-value k-point, away from Γ, VASP relaxed 16 defect structures with PBEsol, and then, with r²SCAN+rVV10, the best at each charge that the defect held. A relaxation stops, often at its first step in the second functional, once it is predicted to gain under 4 meV more in the first or 8 meV in the second, and that gain is counted. One that runs out of steps may have up to 50 meV left. The size correction (after Kumagai and Oba) uses a static permittivity of 3.4 to 4.6 by axis.", "The remaining notes are on the crystal's structure and ground state.", "The gap in r²SCAN+rVV10 is typically 20 to 30% too narrow, by our tests."], "caution": "Some of these results are doubtful; see the notes after them.", "structure": {"cell": {"a": 12.557, "b": 18.567, "c": 5.943, "beta": 113.77}, "sites": [["Mg", "4e", 0, 0.0246, 0.25], ["H", "8f", 0.0173, 0.1642, 0.1398], ["H", "8f", 0.0685, 0.3651, 0.4327], ["H", "8f", 0.1364, 0.1075, 0.7157], ["H", "8f", 0.1946, 0.3123, 0.1996], ["H", "8f", 0.2361, 0.4464, 0.5176], ["C", "8f", 0.1206, 0.335, 0.8118], ["C", "8f", 0.1325, 0.3721, 0.6192], ["C", "8f", 0.1893, 0.0739, 0.0919], ["C", "8f", 0.2024, 0.1124, 0.9011], ["C", "8f", 0.2033, 0.3427, 0.0522], ["C", "8f", 0.2264, 0.4174, 0.6665], ["O", "4e", 0, 0.1319, 0.25], ["O", "8f", 0.0213, 0.2396, 0.9747], ["O", "8f", 0.0985, 0.0308, 0.0469], ["S", "4e", 0, 0.721, 0.25]], "relaxed_in": "r²SCAN+rVV10", "starting_structure": "a measured one from the Crystallography Open Database"}, "values": {"stable_charges": null, "transition_levels": null}, "ground_state": {"method": "r²SCAN+rVV10", "program": "our DFT code", "energy_above_hull_meV_per_atom": 212, "magnetic_order": "none"}, "notes_on_the_results": {"notes": ["VASP then ran HSE06 on three of the defect's structures and on the perfect cell, with the atoms held. Those are the states that were stable in r²SCAN or might become so, and the hybrid hasn't tested any other charge. The valence-band top is the perfect cell's highest level, moved by r²SCAN's step from its k-point to the true top, and the gap of 4.2 eV is HSE06's by our DFT code.", "Its levels in HSE06 aren't settled, since not every run finished soundly.", "Counting from the valence-band top, the study from r²SCAN+rVV10's energies, in the same gap, has (0/−1) at 0.77 eV; (−1/−2) at 1.66 eV. Not all of that study's levels are settled.", "These further numbers aren't settled. By HSE06's own states, at −1 and −2, (−1/−2) lies 1.87 eV above the valence-band top."], "on_the_method": {"known_error": "This sort of defect wasn't checked systematically, but donors' levels deeper than 0.1 eV were 0.3 eV from measured ones on average, and anion vacancies' 0.5 eV."}}, "run_times": {"this_property": ["Our DFT code, r²SCAN single point, 2 runs (58 atoms): 7 s (16 k-points) and 17 s (72 k-points) on 16 vCPUs (AMD EPYC).", "Our DFT code, r²SCAN single point with band energies, 3 runs (58 atoms, 16 k-points): from 14 s (bands at 25 k-points) to 50 s (bands at 64 k-points) on 16 vCPUs, summing to 91 s.", "Our DFT code, HSE06 single point with band energies (58 atoms, 10 k-points, bands at 6 k-points): 4.1 min on 16 vCPUs (AMD EPYC).", "Our DFT code, r²SCAN single point with band energies (58 atoms, 45 k-points, bands at 4 k-points): 13 s on 16 vCPUs (AMD EPYC).", "Our DFT code, r²SCAN DFPT Γ-point phonons, permittivity and Born charges with their ground state (58 atoms, 16 k-points, further k-points of its own for the field's response): 2.2 min on 16 vCPUs (AMD EPYC).", "pydefect, finite-size charge corrections, 17 runs: 2 to 3 s each on 4 vCPUs, summing to 44 s.", "Its runs, timed or not, include those on the perfect crystal, and the semilocal search for the defect's structures."]}}